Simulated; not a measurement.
{"formula": "Na2S2O6·2H2O", "space_group": "Pnma", "property": "band gap under pressure", "method": {"name": "r²SCAN, from cells of slightly less and more volume with the shape and atoms relaxed, at 0 K", "program": "dft", "known_error": "In our tests of r²SCAN on nine mostly stiff crystals without moments, the gap's dE/d ln V was on average 1.0 eV from the measured one and its dE/dP 7 meV per GPa, though a soft crystal's error per GPa can be many times that."}, "notes": ["The remaining notes are on the crystal's structure and ground state.", "The gap in r²SCAN is typically 20 to 30% too narrow, by our tests."], "caution": "The crystal's structure or ground state is in some doubt; see the notes after the results.", "values": {"gap_slope_with_pressure_meV_per_GPa": 107, "gap_slope_with_log_volume_eV": -2.8, "least_direct_gap_slope_with_log_volume_eV": -3.12, "hydrostatic_bulk_modulus_GPa": 26.2}, "structure": {"cell": {"a": 6.433, "b": 10.688, "c": 10.516}, "sites": [["Na", "8d", 0.0664, 0.0608, 0.1528], ["H", "8d", 0.184, 0.5671, 0.3914], ["H", "8d", 0.2139, 0.1232, 0.7713], ["S", "4c", 0.2499, 0.25, 0.5437], ["S", "4c", 0.4935, 0.25, 0.0907], ["O", "4c", 0.0867, 0.25, 0.2825], ["O", "4c", 0.1421, 0.25, 0.6666], ["O", "8d", 0.1188, 0.635, 0.561], ["O", "8d", 0.1343, 0.6353, 0.0194], ["O", "8d", 0.2516, 0.0443, 0.8113]], "relaxed_in": "r²SCAN", "starting_structure": "a calculated one from the Materials Project"}, "ground_state": {"method": "r²SCAN", "program": "dft", "energy_above_hull_meV_per_atom": 29, "band_gap_eV": 6.29, "magnetic_order": "none"}, "notes_on_the_results": {"notes": ["With 2% less and more volume (steps of 0.02 in ln V), and the shape and atoms relaxed, the pressure changes by +0.55 and −0.49 GPa, which is a bulk modulus of 26.2 GPa. Each 1% of volume changes a by 0.41%, b by 0.32% and c by 0.27%.", "The r²SCAN gap changes by +55 meV when squeezed and by −56 meV when stretched, so dE/d ln V is −2.80 eV and dE/dP is 106.7 meV per GPa.", "The least direct gap changes by +63 meV when squeezed and by −62 meV when stretched, so its dE/d ln V is −3.12 eV and its dE/dP is 119.3 meV per GPa.", "The remaining notes are on the crystal's structure and ground state.", "Learned potentials relaxed some other structures of this formula and put them higher, and DFT didn't calculate them, so one may still be lower."]}, "run_times": {"this_property": ["r²SCAN relaxation in a fixed cell, 8 runs (64 atoms, 54 k-points): from 56 s (6 steps) to 2.9 min (9 steps) on 16 vCPUs (Intel Xeon), summing to 12 min.", "r²SCAN single point with band energies, 3 runs (64 atoms, 16 k-points, bands at 21 k-points): 29 to 41 s each on 16 vCPUs (Intel Xeon), summing to 1.7 min.", "Together these used 3.5 vCPU-hours."]}}